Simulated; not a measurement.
{"material": "A free film of hexagonal (P-3m1) La2O3 with (0001) faces, 4 layers of cations thick, at its crystal's own lattice, bare", "series": ["A free film of hexagonal (P-3m1) La2O3 with (0001) faces, at its crystal's own lattice, bare. What changes is the thickness.", "A free film of hexagonal (P-3m1) La2O3 with (0001) faces, 4 layers of cations thick, bare. What changes is the strain.", "A free film of La2O3, about 1.5 nm thick, at its crystal's own lattice, bare. What changes is the phase and its face."], "method": "Plane-wave PAW DFT in VASP 6.6.1, with static nuclei and a 600 eV cutoff, on a neutral periodic film of La4O6 with 14 Å of vacuum and a dipole correction. It was cut from the crystal's r²SCAN+rVV10 structure (indexed on a cell of 3.927, 3.927 and 6.079 Å at 90.0°, 90.0° and 120.0°), with a face of 3.927 × 3.927 Å at 60.0°. Energies are on a 2×4 k-mesh that is shifted off Γ. Levels are on a 4×4 one with Γ, which can miss a band's edge, and so are HSE06's energies, as differences from r²SCAN+rVV10's. One-shot HSE06 is HSE06's energy and levels on r²SCAN+rVV10's orbitals, without self-consistency. There is no vibrational energy, substrate or electrode. The learned potential PET-MAD, with an electrostatic term of ours, relaxed 129 arrangements of a face on 1 cut between the layers of cations, with the inside held, and then 10 whole films. With its steps, r²SCAN+rVV10 relaxed 1 structure. No larger cell was searched, and no other phase unless the film fell into it. Every atom was free, with no symmetry. The other functionals' values are single points on that structure and on its crystal's. By our own marks, a film keeps its phase if at most a twentieth of its middle layers' bonds break, as few are new, and as vectors they lie within 0.35 Å of the crystal's on average. A bond that moves by over 1.2 Å counts as broken.", "known_errors": ["r²SCAN+rVV10's bare surface energies, as means over Wulff shapes, against 17 measured on oxides, nearly all by calorimetry on powders: 28% off on average (our mark is 25%), and 7 are too large in size; the changes between them are 79% off (mark 50%), and 37 of 49 go the right way. This missed our marks. The measurements disagree too: monoclinic ZrO2 has 3.45 J/m² by its heat of solution (Radha et al., 2009), and 1.93 by that of adsorbing water (Drazin and Castro, 2015).", "r²SCAN+rVV10's shifts of the outer atoms, against 18 from diffraction on TiO2, Al2O3, MgO and ZnO: 64% off on average (our mark is 40%), and 12 are too large in size; 16 of 18 have the right sign. This missed our marks.", "The crystals' ionisation energies in HSE06, one-shot or self-consistent, against 9 from photoemission on oxides and GaN: 7% off on average (our mark is 10%), and 3 are too large in size; the changes between them are 71% off (mark 50%), and 24 of 27 go the right way. This missed our marks.", "A search with twice the effort, from another seed, found a lower form, by over 0.02 J/m², in 0 of 40 bare films that keep their phase. The largest gain was 0.00 J/m², or 0% of their mean surface energy.", "The records give the forms so found, but a film with no such start may have missed as much.", "In PBEsol, Quantum ESPRESSO's energies for each area differ from VASP's by 1.1% on average, in 82 of our bare films.", "On average over the 28 of our bare La2O3 films that had both, one-shot HSE06 differs from self-consistent HSE06 by 0.1% in the energy for each area, +0.13 eV (+2.4%) in the ionisation energy and +0.15 eV (+3.5%) in the gap."], "thickness_at_the_crystal's_density_nm": 1.22, "r²SCAN+rVV10_phase": "Of the 20 bonds that its middle has as cut, it has broken 0, and it has made 0 new. As vectors they lie 0.01 Å from the crystal's. The coordination there is 6.0. So it keeps its phase.", "energies": {"about": "The film's energy over that of its crystal, for the area of its two faces, so it's their mean.", "surface_energy_J_per_m2": {"r²SCAN+rVV10": 0.973, "r²SCAN": 0.791, "PBEsol": 0.794, "LDA": 0.966, "one-shot HSE06": 0.722, "HSE06": 0.725, "spread_as_percent_of_the_main_value": 26}, "the_compound's_usual_phase": "hexagonal (P-3m1)", "the_film's_energy_over_that_phase's_crystal_meV_per_cation": {"r²SCAN+rVV10": 405.8, "r²SCAN": 329.9, "PBEsol": 331.0, "LDA": 402.9, "one-shot HSE06": 301.1, "HSE06": 302.1}}, "r²SCAN+rVV10_stress": {"about": "The film's stress beyond its crystal's, as the mean of its two faces. It's positive where a face would shrink, and x is along the cell's first axis.", "surface_stress_N_per_m": {"xx": 3.04, "yy": 3.03, "xy": 0.0}}, "levels_eV": {"the_top's_vacuum_over_the_bottom's": {"r²SCAN+rVV10": 0.0, "r²SCAN": 0.0, "PBEsol": 0.0, "LDA": 0.0, "HSE06": 0.0}, "about_the_edges": "Against the vacuum beside each face. The film's own edges are its last filled and first empty levels, wherever in the film they lie. The crystal's edges are those of the bulk, placed by the mean potential at the middle layers' cations, so they leave out surface states and confinement.", "the_film's_own_edges": {"r²SCAN+rVV10": {"top": {"ionisation_energy": 5.76, "electron_affinity": 1.27}, "bottom": {"ionisation_energy": 5.76, "electron_affinity": 1.27}, "gap": 4.49}, "one-shot HSE06": {"top": {"ionisation_energy": 6.46, "electron_affinity": 1.03}, "bottom": {"ionisation_energy": 6.46, "electron_affinity": 1.03}, "gap": 5.44}, "HSE06": {"top": {"ionisation_energy": 6.38, "electron_affinity": 1.06}, "bottom": {"ionisation_energy": 6.38, "electron_affinity": 1.07}, "gap": 5.32}}, "the_crystal's_edges": {"r²SCAN+rVV10": {"top": {"ionisation_energy": 5.67, "electron_affinity": 1.42}, "bottom": {"ionisation_energy": 5.67, "electron_affinity": 1.42}, "gap": 4.25}, "one-shot HSE06": {"top": {"ionisation_energy": 6.4, "electron_affinity": 0.89}, "bottom": {"ionisation_energy": 6.4, "electron_affinity": 0.89}, "gap": 5.51}, "HSE06": {"top": {"ionisation_energy": 6.29, "electron_affinity": 0.91}, "bottom": {"ionisation_energy": 6.29, "electron_affinity": 0.91}, "gap": 5.38}}}, "r²SCAN+rVV10_structure": {"about": "Coordinations are Hoppe's effective ones, with their weighted bond lengths. An anion's charge is Bader's, with its hydrogens'. A face's anions are those down to 1.2 Å under its outer layer of cations.", "space_group_within_0.05_A": "P-3m1", "its_cut_leaves_two_like_faces": true, "the_crystal": {"coordination": 6.0, "bond_A": 2.45, "bader_charge_e": 2.08, "anions": ["2 O on 4 cations at 2.38 Å, -1.36 e", "1 O on 6 cations at 2.71 Å, -1.43 e"]}, "layers_of_cations_from_the_top": {"coordination": [4.8, 6.0, 6.0, 4.8], "bond_A": [2.438, 2.451, 2.451, 2.438], "bader_charge_e": [2.08, 2.08, 2.08, 2.08]}, "spacings_between_them_A": [2.988, 3.099, 2.988], "their_changes_from_the_crystal's_percent": [0.2, 0.1, 0.2], "each_face's_anions_and_any_foreign_ones_inside": {"top": ["1 O on 3 cations at 2.35 Å, -1.37 e"], "bottom": ["1 O on 3 cations at 2.35 Å, -1.37 e"]}, "cell_A": [[3.927, 0.0, 0.0], [1.964, 3.401, 0.0], [0.0, 0.0, 24.3]], "fractional_positions": {"O": "0.6755 0.6674 0.7117; 0.0086 0.0010 0.6247; 0.3418 0.3344 0.5367; 0.6750 0.6679 0.4633; 0.0081 0.0014 0.3753; 0.3413 0.3349 0.2883", "La": "0.3420 0.3341 0.6867; 0.6752 0.6676 0.5638; 0.3415 0.3346 0.4362; 0.6748 0.6682 0.3133"}}, "run_times": ["a crystal's r²SCAN+rVV10 relaxation in VASP, with steps from PET-MAD (5 atoms): 461 s on 8 vCPUs (AMD EPYC).", "a search of the faces with the learned potential PET-MAD, 2 runs (10 atoms): 46 to 57 s each on 16 vCPUs (Intel Xeon).", "a film's r²SCAN+rVV10 relaxation in VASP, with steps from PET-MAD (10 atoms): 362 s on 8 vCPUs (AMD EPYC).", "a film's single points in VASP, in r²SCAN+rVV10, r²SCAN, PBEsol and the LDA, with Bader's charges by critic2 (10 atoms): 293 s on 8 vCPUs (AMD EPYC).", "a film's one-shot HSE06 single point in VASP, after one in r²SCAN+rVV10 (10 atoms): 175 s on 8 vCPUs (AMD EPYC).", "a film's HSE06 single point in VASP, after one in r²SCAN+rVV10 (10 atoms): 1,427 s on 16 vCPUs (AMD EPYC).", "a crystal's single points in VASP, in r²SCAN+rVV10, r²SCAN, PBEsol and the LDA, with Bader's charges by critic2, 2 runs (5 atoms): 153 to 186 s each on 8 vCPUs (AMD EPYC).", "a crystal's one-shot HSE06 single point in VASP, after one in r²SCAN+rVV10, 2 runs (5 atoms): 136 to 155 s each on 8 vCPUs (AMD EPYC).", "a crystal's HSE06 single point in VASP, after one in r²SCAN+rVV10, 2 runs (5 atoms): 1,448 to 2,116 s each on 16 vCPUs (AMD EPYC)."]}